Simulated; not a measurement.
{"formula": "BaSb2S4", "space_group": "P2_1/c", "property": "band gap", "method": {"name": "HSE06, without phonons or spin–orbit coupling, but for the values that name the coupling", "program": "dft", "known_error": "In our tests on 150 semiconductors to which it gave 1 to 4 eV, HSE06 missed the measured gap by 0.3 eV on average, and was up to about 1 eV too narrow in ionic ones."}, "notes": ["HSE06's band edges were sought on its k-mesh, at points where the ground state's bands lie at or near their edges, and where its own levels pointed to a narrower gap. So a place that symmetry doesn't fix is usually taken from those bands, and is only rough.", "Coordinates of k are in the reciprocal axes of the conventional cell."], "values": {"band_gap_eV": 2.17, "gap_type": "indirect", "valence_top_at": "zone-boundary point k = (0.5, 0, 0)", "conduction_bottom_at": "near k = (0, 0.37, 0)", "least_direct_gap_eV": 2.31, "least_direct_gap_at": "near k = (0, 0.37, 0)", "band_gap_with_spin_orbit_eV": 2.13}, "structure": {"cell": {"a": 8.977, "b": 8.211, "c": 20.525, "beta": 100.95}, "sites": [["Ba", "4e", 0.0183, 0.0529, 0.2981], ["Ba", "4e", 0.4778, 0.5428, 0.1912], ["Sb", "4e", 0.0757, 0.7031, 0.9693], ["Sb", "4e", 0.1991, 0.5237, 0.6241], ["Sb", "4e", 0.3464, 0.0023, 0.886], ["Sb", "4e", 0.3546, 0.1553, 0.504], ["S", "4e", 0.0037, 0.1633, 0.1517], ["S", "4e", 0.1302, 0.0052, 0.5739], ["S", "4e", 0.156, 0.1525, 0.9634], ["S", "4e", 0.2438, 0.6756, 0.7291], ["S", "4e", 0.2686, 0.1548, 0.7839], ["S", "4e", 0.278, 0.5559, 0.9152], ["S", "4e", 0.4227, 0.1543, 0.1536], ["S", "4e", 0.4626, 0.7066, 0.5604]], "relaxed_in": "r²SCAN+rVV10", "starting_structure": "a measured one from the Crystallography Open Database"}, "ground_state": {"method": "r²SCAN+rVV10", "program": "dft", "energy_above_hull_meV_per_atom": 0, "band_gap_eV": 1.73, "band_gap_with_spin_orbit_eV": 1.7, "magnetic_order": "none"}, "notes_on_the_results": {"notes": ["HSE06 with spin–orbit coupling gave no result. By the plan of the DFT code, the quick way to the hybrid's levels with spin–orbit coupling needs more memory than this cell's run had here, and no run with more gave a result. Another build or program may need far less.", "The gap with spin–orbit coupling is HSE06's, less the 0.04 eV that the coupling takes from the gap in r²SCAN on this structure."]}, "run_times": {"this_property": ["HSE06 single point with band energies, 2 runs (56 atoms, 4 k-points): 77 s (bands at 2 k-points) and 2.4 min (bands at 9 k-points) on 32 vCPUs (AMD EPYC).", "The DFT code, check of an input that wasn't run, unfinished: 51 s on 32 vCPUs (AMD EPYC).", "r²SCAN single point, 2 runs (56 atoms): 13 s (9 k-points) and 30 s (32 k-points) on 16 vCPUs (AMD EPYC).", "r²SCAN single point with band energies, 3 runs (56 atoms, 9 k-points): from 54 s (bands at 27 k-points) to 63 s (bands at 45 k-points) on 16 vCPUs (AMD EPYC), summing to 2.9 min.", "r²SCAN+SOC single point with band energies (56 atoms, 9 k-points, with a search for the band edges over many further k-points): 1.9 min on 16 vCPUs (AMD EPYC).", "Together these used 3.9 vCPU-hours.", "Of these, the runs added for a study of the band edges with spin–orbit coupling (methods run: r²SCAN, r²SCAN+SOC) used 87 vCPU-minutes.", "A calculation may also rest on runs that weren't added for it."]}}